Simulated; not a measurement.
{"formula": "TlSrLaCuO5", "space_group": "P4mm", "property": "magnetic ground state among collinear orders", "method": {"name": "r²SCAN+U (U = 3 eV on Cu)", "program": "dft", "known_error": "It can choose the wrong order, or give one to a crystal that really has none, and on three antiferromagnets of divalent Cu in our tests, r²SCAN with a U made the strongest coupling 1.3 to 1.9 times the measured one. Its competing phases and elements may have used any of our builds. Put on one zero, their energies agreed within 0.13 meV per atom in nine of ten, but about one magnetic run in fifty ended in another state."}, "notes": ["The moments are spins alone, and a site's is that within a sphere whose radius is about 0.4 of its atom's shortest bond.", "The values with spin–orbit coupling rest on a further run, with no atom moved and the spins started along c. All the others leave it out.", "In our tests on ten oxides and oxychlorides of divalent Cu, the gap in r²SCAN with a U missed measured ones by 0.4 eV on average, and was from 1.0 too narrow to 0.4 too wide.", "Where Cu is beyond divalent, the gap and the moments can be false: r²SCAN with a U gave both to LaCuO₃, whose films are paramagnetic metals (Wang et al., arXiv:2504.07369, 2025)."], "caution": "Some of these results are doubtful; see the notes after them.", "values": {"magnetic_order": "antiferromagnetic", "kind_of_order_is_decided_in_this_method": true, "net_moment_μB_per_formula_unit": 0.0, "site_moments_μB": {"Cu": [0.59, -0.59]}, "with_spin_orbit": {"sizes_of_spin_moments_μB": {"Cu": 0.59}}, "without_it_on_the_same_k_points": {"sizes_of_spin_moments_μB": {"Cu": 0.59}}, "list_of_orders": [{"order": "the ground state's order (spins opposed in all of the Cu–Cu pairs at 3.78 Å and all at 8.84 Å)", "energy_meV_per_magnetic_atom": -176}, {"order": "spins opposed in all of the Cu–Cu pairs at 3.78 Å and none at 8.84 Å", "energy_meV_per_magnetic_atom": -175}, {"order": "spins opposed in half of the Cu–Cu pairs at 3.78 Å and all at 8.84 Å", "energy_meV_per_magnetic_atom": -78}, {"order": "spins opposed in half of the Cu–Cu pairs at 3.78 Å and none at 8.84 Å", "energy_meV_per_magnetic_atom": -78}, {"order": "parallel spins (0.4 μB on Cu)", "energy_meV_per_magnetic_atom": 0}]}, "structure": {"cell": {"a": 3.782, "c": 8.835}, "sites": [["Tl", "1a", 0, 0, 0], ["Sr", "1b", 0.5, 0.5, 0.2883], ["La", "1b", 0.5, 0.5, 0.6985], ["Cu", "1a", 0, 0, 0.4926], ["O", "1a", 0, 0, 0.2311], ["O", "1a", 0, 0, 0.7671], ["O", "1b", 0.5, 0.5, 0.984], ["O", "2c", 0.5, 0, 0.5107]], "relaxed_in": "r²SCAN+U (U = 3 eV on Cu)", "starting_structure": "a calculated one from the Materials Project"}, "ground_state": {"method": "r²SCAN+U", "program": "dft", "energy_above_hull_meV_per_atom": 7}, "notes_on_the_results": {"notes": ["By their coarse meshes of k-points, the list's energies can be several meV off.", "Spins are opposed in all of the Cu–Cu pairs at 3.78 Å and in none at 5.35 Å. The spins form alternating (111) layers, 2.6 Å apart. The pairs that O bridges at over 140° are Cu–O–Cu at 3.78 Å (170°), all opposed.", "This is the lowest state found from seven collinear starts. The list's distances and energies, per Cu, are from rougher runs with fewer k-points, on the structure relaxed from parallel spins. With the two compared states relaxed and with the full k-points, this state lies 179 meV per Cu below parallel spins. The list leaves out further states, from −0.4 up. In the list, the state at 0 is a metal.", "The electrons with a U may settle in several states, and this is the lowest that a search found in this cell."]}}